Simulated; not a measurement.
{"formula": "BaCuOsO6", "space_group": "C2", "property": "effective masses", "method": {"name": "r²SCAN without spin–orbit coupling or phonons, as the bare bands' conductivity masses, averaged over each edge's carriers at 300 K", "program": "The DFT code and BoltzTraP2 26.3.1"}, "notes": ["A carrier's mass is the harmonic mean over directions.", "The distance to the next band is the least at one k-point, among the states within 0.1 eV of the edge.", "Spin–orbit coupling on its heavy atoms can change the masses markedly.", "The moments are held in their order, which a real crystal may have lost at 300 K. Another order, even of nearly the same energy, can halve or double a heavy mass.", "Values are capped at 50 mₑ. A heavier mass is only rough, and the interpolation's noise can make it far too light.", "The remaining notes are on the crystal's structure and ground state.", "With spin–orbit coupling a gap in r²SCAN is usually too narrow, so it needn't be nearer the real one than the gap without.", "r²SCAN can choose the wrong magnetic order, or give one to a crystal that really has none."], "caution": "Some of these results are doubtful; see the notes after them.", "structure": {"cell": {"a": 5.487, "b": 8.851, "c": 5.518, "beta": 93.94}, "sites": [["Ba", "2a", 0, 0, 0], ["Cu", "2b", 0, 0.6949, 0.5], ["Os", "2b", 0, 0.3591, 0.5], ["O", "4c", 0.1064, 0.5301, 0.6929], ["O", "4c", 0.1523, 0.244, 0.7295], ["O", "4c", 0.2092, 0.8453, 0.6588]], "relaxed_in": "r²SCAN", "starting_structure": "a calculated one from the Alexandria database"}, "values": {"electron_mass_mₑ": 5.7, "electron_masses_by_direction_mₑ": {"along b": 4.3, "at 4° from a": 4.5, "at 4° from the normal to the ab plane": 13}, "electron_density_of_states_mass_mₑ": 8.2, "effective_density_of_conduction_states_at_300_K_per_cm3": 5.9e+20, "distance_to_the_next_conduction_band_of_its_spin_eV": 0.01, "hole_mass_mₑ": 3.3, "hole_masses_by_direction_mₑ": {"along a": 1.9, "along b": 2.6, "normal to the ab plane": "over 50"}, "hole_density_of_states_mass_mₑ": 3.7, "effective_density_of_valence_states_at_300_K_per_cm3": 1.8e+20, "distance_to_the_next_valence_band_of_its_spin_eV": 0.44}, "ground_state": {"method": "r²SCAN", "program": "dft", "energy_above_hull_meV_per_atom": 52, "magnetic_order": "antiferromagnetic", "kind_of_order_is_decided_in_this_method": false}, "notes_on_the_results": {"notes": ["Holes: 1.94 mₑ along a, 2.59 along b and 1400 normal to the ab plane, with a harmonic mean of 3.33. Their density-of-states mass, with all bands and valleys, is 3.74 mₑ. At the edge's own wavevector, the next band of its spin lies 0.60 eV lower. Among the states within 0.1 eV of the edge, that vertical distance falls to about 0.44 eV.", "The gap of these bands, 0.40 eV, is well under HSE06's, 1.38, but HSE06 can overstate the gaps of such compounds, so either may be the nearer.", "The real crystal may be a metal, without these band edges.", "The magnetic cell is twice as large as the crystal's primitive cell. That folds the bands, so the next band can be the same one, brought from another wavevector.", "The remaining notes are on the crystal's structure and ground state.", "The magnetic order is undecided, since the lowest states are too close to rank with confidence.", "The gap depends on the order: in r²SCAN and on the same k-points, another state, with a net moment of 1.0 μB per formula unit, has a gap that is 0.11 eV narrower.", "Without a U, the gap in r²SCAN of a compound with moments on an open d shell can be several times too narrow."], "on_the_method": {"known_error": "We have no test on magnets or on bands as narrow as its electrons' and holes', whose masses depend strongly on the functional, and whose real carriers often hop as small polarons."}}, "run_times": {"this_property": ["r²SCAN single point with band energies, 6 runs (18 atoms, 180 k-points, spin-polarised): from 39 s (bands at 1 k-point) to 2.8 min (bands at 320 k-points) on 16 vCPUs, summing to 8.4 min.", "BoltzTraP2, band interpolation and Boltzmann transport (18 atoms, 10 bands, 568 irreducible k-points): 8 s on 4 vCPUs (AMD EPYC).", "Together these used 2.3 vCPU-hours."]}}